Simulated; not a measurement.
{"formula": "Li2PbCeBr8", "space_group": "P-1", "property": "refractive index and optical absorption", "method": {"name": "r²SCAN+rVV10 by independent particles, moved to HSE06's gap, without excitons, local fields, phonons or spin–orbit coupling", "program": "dft", "known_error": "In our tests on 54 crystals with direct gaps over 1.2 eV, it missed the refractive index measured below the gap by 3% on average, while Abbe numbers were about a quarter too high, and absorption near the edge was often only half the measured."}, "notes": ["The onsets share the error of HSE06's gap. In our three tests on gaps that end in an empty f level, HSE06 without spin–orbit coupling lay 0 to 1.1 eV above the measured optical gap.", "In our tests on five halides of Tl or Pb, HSE06's gap with the coupling was 0.4 to 1.0 eV narrower than the measured one.", "Coordinates of k are in the reciprocal axes of the conventional cell.", "The remaining notes are on the crystal's structure and ground state.", "r²SCAN leaves the 4f electron of trivalent Ce at the Fermi level, which can make an insulator a metal. A partly filled 4f shell has several states in r²SCAN, and a calculation can end in one that is up to 0.1 eV per atom above the lowest."], "caution": "Some of these results are doubtful; see the notes after them.", "values": {"refractive_index_at_long_wavelengths": 2.03, "electronic_permittivity": 4.1, "refractive_index_at_589_nm": 2.41, "refractive_index_at_589_nm_by_polarisation": {"at 25° from b": 2.14, "at 22° from a": 2.4, "at 6° from c": 2.66}, "birefringence_at_long_wavelengths": 0.127, "birefringence_at_589_nm": 0.522, "abbe_number": null, "onset_of_direct_absorption_at_1_per_μm_eV": 2.06, "onset_above_band_gap_eV": 0.25, "onset_of_direct_absorption_at_10_per_μm_eV": 2.79, "direct_absorption_at_589_nm_per_μm": 2.6, "efficiency_of_an_ideal_solar_cell_0.5_μm_thick_by_direct_absorption_percent": 18.8}, "structure": {"cell": {"a": 6.756, "b": 6.885, "c": 8.737, "alpha": 71.99, "beta": 90.07, "gamma": 78.34}, "sites": [["Li", "2i", 0.4572, 0.349, 0.1741], ["Pb", "1a", 0, 0, 0], ["Ce", "1b", 0, 0, 0.5], ["Br", "2i", 0.0942, 0.2695, 0.2008], ["Br", "2i", 0.1231, 0.2366, 0.6734], ["Br", "2i", 0.3822, 0.7524, 0.542], ["Br", "2i", 0.4165, 0.7372, 0.0696]], "relaxed_in": "r²SCAN+rVV10", "starting_structure": "a calculated one from the Alexandria database"}, "ground_state": {"method": "r²SCAN+rVV10", "program": "dft", "energy_above_hull_meV_per_atom": 42, "magnetic_order": "none"}, "notes_on_the_results": {"notes": ["Every transition is moved up by 1.02 eV, which makes the least direct gap 1.85 eV, as in HSE06. The band gap in HSE06 is 1.81 eV, and without phonons nothing is absorbed between the two.", "The transition across r²SCAN+rVV10's least direct gap, at the zone-boundary point k = (0, 0, 0.5), is forbidden or nearly so: its Kane energy 2|p|²/m is under 0.01 eV. No transition at that point up to 3.0 eV higher has a mean Kane energy of 1 eV.", "The polarisations' onsets lie close together: their spread, from where one reaches 1 per μm to where all do, is 0.06 eV.", "Up to 9 eV, the mean ε₂, smoothed by 0.1 eV, has peaks of 1.9 at 2.9 eV, 1.7 at 5.2 eV and 7.3 at 6.2 eV.", "Light of 589 nm lies above the direct gap, so the index there is the real part of a complex one, which we haven't tested and which can change fast with the wavelength. The mean index doesn't rise from 656 nm to 486, where it is 2.21 and 2.20, so it has no Abbe number.", "Sunlight (AM1.5G) offers 19.4 mA/cm² above the band gap of 1.81 eV, of which a film 500 nm thick on a mirror, with no reflection at its front, absorbs 13.6. With only the radiative loss of a perfect absorber with that gap, a film's efficiency would be 18.8%. That is as uncertain as the absorption near the edge.", "The shift exceeds the gap that it corrects, so the strength of the absorption near the edge is uncertain. If p, d or f levels of Pb form a band edge, spin–orbit coupling mixes them, which can brighten a weak or forbidden transition, though not one that parity forbids. r²SCAN+rVV10 misplaces the f levels of Ce, so the transitions from or to them are unreliable.", "Spin–orbit coupling, which is left out, narrows the least direct gap by 0.17 eV, and may move the onsets by as much. The absorption at 589 nm could then be much stronger.", "The remaining notes are on the crystal's structure and ground state.", "Spin–orbit coupling narrows the gap in r²SCAN+rVV10 little, if at all. In our tests on such compounds of Pb, Bi or Po, that gap was typically 20 to 30% narrower than HSE06's, which may itself be too wide.", "Its Ce comes out tetravalent, with no moment, which is doubtful in a compound without N, O, F or Cl: in our tests Ce was trivalent in all 30 such compounds that had a gap and a measured structure, though most of their formulas ask for that. So the real crystal, if it exists, may have moments on Ce, and then a narrower gap or none, whatever the method's usual error."]}, "run_times": {"this_property": ["HSE06 single point with band energies (12 atoms, 48 k-points, bands at 4 k-points): 2.4 min on 32 vCPUs (Intel Xeon).", "r²SCAN+rVV10 single point with independent-particle optics (12 atoms, 100 k-points, 50-point k-mesh for the optics, 122 bands, k·p interpolation between the k-points): 46 s on 16 vCPUs (Intel Xeon).", "r²SCAN+rVV10 single point with independent-particle optics (12 atoms, 100 k-points, 1 k-point for the optics, 32 empty bands): 46 s on 16 vCPUs (Intel Xeon).", "Together these used 1.7 vCPU-hours."]}}